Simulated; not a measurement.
{"property": "capture of carriers at a defect's level", "host": "bixbyite In₂O₃", "formula": "In2O3", "space_group": "Ia-3", "defect": "Al on a site of In next to Zn on a site of In", "symbol": "Al_In–Zn_In", "level": "(+1/0)", "lies_on": "site 1 of In's 2 kinds (6 O at a mean 2.18 Å in the crystal) and site 2 of In's 2 kinds (6 O at a mean 2.19 Å in the crystal)", "series": ["Capture at the levels of Al_In–Zn_In in bixbyite In₂O₃", "Capture at the (+1/0) level of Al_In in bixbyite In₂O₃, alone and with a neighbouring defect", "Capture at the (+1/0) level of Zn_In in bixbyite In₂O₃, alone and with a neighbouring defect"], "method": "Every value is calculated by DFT, and not measured, in our plane-wave PAW DFT code. Each is under its method's name: the screened hybrid HSE06; DD-r²SCAN, which is r²SCAN with a share of 1/ε∞ = 0.232 of unscreened exact exchange; the middle-range hybrid HISS; or plain r²SCAN, whose gap is too narrow. The cell has 160 sites, on r²SCAN's lattice, with one mean-value k-point and smooth cutoffs centred on 510 eV (HSE06 and HISS) and 540 eV (DD-r²SCAN and r²SCAN). Each charge's start came from a search of many sites, shapes and spins in r²SCAN and HSE06, on an earlier build. HSE06 relaxed those starts. To find two states that a downhill path joins, one charge's structure is then given the other charge and relaxed. Each method relaxed both states at those spins, and followed each along the line through the minima, with closed shells kept unpolarised. Lower electronic states were searched for at both minima's structures, and not at the other points. The points take a looser SCF tolerance than the default, which moved a test's energy by under 0.2 meV. Where the carrier leaves its orbital on the defect, the difference of the two curves is extended as a straight line. Levels have Kumagai and Oba's correction (Phys. Rev. B 89, 195205), and count from that method's own band edges. The ions beyond the cell are added, as a second vibration that a point charge displaces, to the relaxation energies, Huang–Rhys factors, light, barriers and cross-sections. Cross-sections follow Alkauskas, Yan and Van de Walle (Phys. Rev. B 90, 075202), on each method's anharmonic curves. All take HSE06's electron–phonon coupling with the bands within 26 meV of the edge, uncorrected for the cell's charge, and a point charge's Sommerfeld factor at HSE06's harmonic mean mass. That analysis is by our own code. There is no spin–orbit coupling, dispersion term, vibrational entropy or narrowing of the gap by vibrations.", "lab_check": {"result": "This kind missed most of the marks that were set before it was compared with measurements. Only its levels passed. The figures are HSE06's, mostly for Si, Ge and GaN, and no gate oxide or silicon nitride was checked.", "levels": "Passed in HSE06 and DD-r²SCAN, and missed in the other two. 55 of 57 were found, and missed by 0.13 eV on average (10% of the gap), and by up to 0.67. DD-r²SCAN's missed by 0.13, HISS's by 0.18 and r²SCAN's by 0.28. Differences within a host missed by 0.14 eV, which is 90% of their mean size, though those over 0.2 eV had the right sign in 93% of pairs. The only three in oxides (Ga₂O₃ and ZnO) were all about 0.4 eV too shallow (34 to 71% of their depth). HSE06's gaps of GaN and AlN are 8% too narrow, and the other hybrids' 5 to 16% too wide. Oxides' gaps may be further off.", "relaxation_energies": "Missed. 20 were too large by 0.17 eV on average (53% of the measured mean), as an offset and not a factor, and the other hybrids' were larger still. In GaN about 0.07 eV of that comes from how the measured ones are defined. Changes within a host were good to 28%, and those over 0.1 eV had the right sign in 96% of pairs. Ten phonon energies were 37% too low, largely as they leave out the ions beyond the cell.", "light": "Missed. All 16 energies were too low, by 0.45 eV on average (17%; DD-r²SCAN's missed by 12% and HISS's by 11%) and by up to 1.3 in ZnO, though changes over 0.2 eV within a host all had the right sign. Ten widths in GaN were within 11% on average, but their order was unreliable.", "cross_sections": "Missed badly. 30 of 44 got a value. The 16 that release under three times their relaxation energy were off by a median factor of 10, and by up to 10⁵. The other 14 were off by a median factor of about 6,000, and by up to 10¹⁰ or more, nearly all too low, as were all 7 at attractive centres.", "barriers": "Missed. The cross-sections' own had a value for only 11, which missed by 0.02 eV on average, or as much as their size. Of the 16 classical barriers on the curves, 8 were under 0.1 eV, and the rest were 0.12 to 2.3 eV. So a high barrier or a small cross-section here doesn't show that the real capture is slow."}, "known_error": "A random sample, of 69 levels of 25 defects, was repeated in HSE06 in a cell about twice as large, at one k-point. In gaps over 2 eV the levels moved by 0.3% of the gap on average, the relaxation energies by 1.5% of their mean and the barriers by 5% of theirs. In narrower gaps those were 1.3%, 7% and 27%, the last mostly in a few cases. Cross-sections typically moved under twofold, but at worst by over 10⁵ (in Ge). By the later, fuller set of those repeats, about one in nine distances between the minima, and one in seven Huang–Rhys factors, moved by 10% or more. Searching 26 crossings in all coordinates changed their barriers by about 20% of their mean, and lowered 5 by over 0.1 eV. In a small cell, VASP's HSE06 repeated 172 sums of the two relaxation energies to 0.3% of their mean in the wider gaps, and to 0.5% in the narrower. In one more it ended in another electronic state, and was 55% higher. A barrier that rests on an extended curve is rough. Searching 61 defects again, with three times the random moves, found a lower state at 7 of their 183 stable charges (4%).", "definitions": "Q is the mass-weighted distance along the straight line from the higher charge's minimum (x = 0) to the lower's (x = 1). A charge's relaxation energy is its energy at the other's structure above its own minimum. Its phonon energy is from the cell's curvature along Q about that minimum, and its Huang–Rhys factor counts the phonons in its relaxation. A barrier on the curves is the least classical energy at which the two states meet, with the carrier at its band's edge. Tunnelling or a crossing off the line can make a real activation energy far lower, and a repulsive centre's field adds to it. Marcus's is (released − λ)²/4λ, for the mean relaxation energy λ, where the two are within twofold. A capture is inverted if it releases more than the final charge's relaxation energy. Light's energies are vertical ones, between the level and that band's edge. They're given where they lie in the gap and both charges keep the carrier on the defect, and don't show that it glows. A width is at half height, for a Gaussian. It takes one vibration along the line for all those in the cell, and so is narrower than they would give wherever soft and stiff ones both take part. A cross-section is for direct capture by many phonons alone, into one final structure, and is the coefficient over √(3kT/m), with the density-of-states mass. It leaves out capture through excited or hydrogen-like states, other vibrations, Auger capture and light, so a real one can be far larger. The carrier is taken to be in its band, though many oxides trap holes by themselves. A host's atom between the sites, with an empty site beside it, has sometimes just swung aside by about 1 Å, with its bonds whole. A small v is a vacancy.", "notes_with_values_in_HSE06_unless_they_name_another_method": ["In this host HSE06 traps a hole with no defect, about 0.12 eV from its band's edge. So a defect binds one only by as much as its level is deeper than that.", "Some of these results are doubtful; see the notes after them."], "band_gap_eV": {"HSE06": 2.6, "DD-r²SCAN": 3.52, "HISS": 3.55, "r²SCAN": 1.67}, "level_above_valence_band_eV": {"HSE06": 0.65, "DD-r²SCAN": 1.22, "HISS": 1.19, "r²SCAN": 0.14}, "distance_between_the_minima_u½Å": {"HSE06": 3.19, "DD-r²SCAN": 3.27, "HISS": 3.32, "r²SCAN": 1.23}, "longest_move_of_an_atom_Å": {"HSE06": 0.18, "DD-r²SCAN": 0.22, "HISS": 0.24, "r²SCAN": 0.07}, "part_of_each_relaxation_energy_from_ions_beyond_the_cell_eV": 0.22, "states": [{"charge": 1, "net_spin_μB": 2, "structure_in_HSE06": "One Al lies on a 6-fold site of In, with 6 O at 1.89 to 2.04 Å. One Zn lies 0.31 Å from a 6-fold site of In, with 4 O at 1.97 to 2.12 Å. Those two atoms are 3.86 Å apart.", "relaxation_is_a_rough_one_from_an_extended_curve_in": "r²SCAN", "relaxation_energy_eV": {"HSE06": 0.78, "DD-r²SCAN": 1.03, "HISS": 1.24, "r²SCAN": 0.36}, "phonon_energy_meV": {"HSE06": 25, "DD-r²SCAN": 27, "HISS": 28, "r²SCAN": 30}, "Huang_Rhys_factor": {"HSE06": 25.0, "DD-r²SCAN": 33.0, "HISS": 39.0, "r²SCAN": 8.0}}, {"charge": 0, "net_spin_μB": 1, "structure_in_HSE06": "One Al lies on a 6-fold site of In, with 6 O at 1.91 to 2.03 Å. One Zn lies on a 6-fold site of In, with 5 O at 2.00 to 2.40 Å. Those two atoms are 3.60 Å apart.", "relaxation_energy_eV": {"HSE06": 1.1, "DD-r²SCAN": 1.28, "HISS": 1.44, "r²SCAN": 0.44}, "phonon_energy_meV": {"HSE06": 30, "DD-r²SCAN": 32, "HISS": 35, "r²SCAN": 34}, "Huang_Rhys_factor": {"HSE06": 33.0, "DD-r²SCAN": 36.0, "HISS": 38.0, "r²SCAN": 9.5}}], "electron_capture": {"reaction": "Al_In–Zn_In(+1) + e⁻ → Al_In–Zn_In(0)", "centre": "attractive", "energy_released_eV": {"HSE06": 1.95, "DD-r²SCAN": 2.3, "HISS": 2.36, "r²SCAN": 1.53}, "barrier_rests_on_an_extended_curve_in": "HSE06, DD-r²SCAN, HISS and r²SCAN", "Marcus's_barrier_eV": {"HSE06": 0.27, "DD-r²SCAN": 0.28, "HISS": 0.19, "r²SCAN": 0.79}, "emitted_light_eV": {"HSE06": 0.85, "DD-r²SCAN": 1.02, "HISS": 0.92, "r²SCAN": 1.09}, "its_width_at_0_K_eV": {"HSE06": 0.45, "DD-r²SCAN": 0.46, "HISS": 0.49, "r²SCAN": 0.37}, "absorbed_light_that_frees_the_carrier_eV": {"DD-r²SCAN": 3.34}, "doubts_on_the_cross_section": "An attractive centre often captures much faster through its hydrogen-like states.", "direct_multiphonon_cross_section_at_300_K_cm²": {"HSE06": 7.5e-17, "DD-r²SCAN": 1.5e-17, "HISS": 6.9e-17}, "its_range_among_the_hybrids_in_decades": 0.7, "in_HSE06": {"coupling_eV_per_u½Å": 0.036, "coupling_taken_at": "Al_In–Zn_In(+1)", "Sommerfeld_factor_at_300_K": 7.3, "coefficient_at_300_K_cm³_per_s": 1.9e-09, "cross_section_cm²": {"150 K": 2e-17, "450 K": 1.9e-16}, "its_activation_energy_near_300_K_eV": 0.06}}, "hole_capture": {"reaction": "Al_In–Zn_In(0) + h⁺ → Al_In–Zn_In(+1)", "centre": "neutral", "energy_released_eV": {"HSE06": 0.65, "DD-r²SCAN": 1.22, "HISS": 1.19, "r²SCAN": 0.14}, "barrier_rests_on_an_extended_curve_in": "HSE06 and DD-r²SCAN", "barrier_on_the_curves_eV": {"HSE06": 0.02, "DD-r²SCAN": 0.0, "HISS": 0.0, "r²SCAN": 0.04}, "Marcus's_barrier_eV": {"HSE06": 0.02, "DD-r²SCAN": 0.0, "HISS": 0.0, "r²SCAN": 0.04}, "emitted_light_eV": {"DD-r²SCAN": 0.18}, "absorbed_light_that_frees_the_carrier_eV": {"HSE06": 1.75, "DD-r²SCAN": 2.5, "HISS": 2.63, "r²SCAN": 0.58}, "direct_multiphonon_cross_section_at_300_K_cm²": {"HSE06": 9.4e-16, "DD-r²SCAN": 2.2e-15, "HISS": 2.4e-15}, "its_range_among_the_hybrids_in_decades": 0.4, "in_HSE06": {"coupling_eV_per_u½Å": 0.0058, "coupling_taken_at": "Al_In–Zn_In(+1)", "Sommerfeld_factor_at_300_K": 1.0, "coefficient_at_300_K_cm³_per_s": 4.9e-09, "cross_section_cm²": {"150 K": 1.2e-15, "450 K": 7.9e-16}, "its_activation_energy_near_300_K_eV": -0.01}}, "agreement_between_methods": {"the_level_lies": {"in the gap's lower half": "HSE06, DD-r²SCAN, HISS and r²SCAN"}, "the_lower_barrier_on_the_curves_is": {"the hole's": "HSE06, DD-r²SCAN, HISS and r²SCAN"}, "the_electron's_capture_is": {"inverted": "HSE06, DD-r²SCAN, HISS and r²SCAN"}, "the_hole's_capture_is": {"not inverted": "HSE06, HISS and r²SCAN", "inverted": "DD-r²SCAN"}, "range_of_λ_among_the_hybrids_as_percent_of_its_mean": 35}, "atoms_in_HSE06": {"orbital_that_takes_the_carrier": "By Löwdin's projections at x = 0.5 and one k-point, which can make like atoms differ, it has 60% on O2 (mostly p), 16% on O6 (mostly p) and 5% on O11 (mostly p), and 3% on the half of the atoms that is furthest from the defect.", "bonds_and_near_distances_that_change_most_Å_from_+1_to_0": ["In1–O2 2.472 → 2.226", "In3–O2 2.401 → 2.205", "O2–O6 2.46 → 2.63", "In2–O6 2.275 → 2.152", "O1–Al1 1.888 → 1.985", "O8–Zn1 2.041 → 2.132", "In3–O12 2.194 → 2.277"], "columns": "atom | place at x = 0, in Å from the defect's middle | move to x = 1, in Å | moments at x = 0 and 1, in μB | Bader charges likewise", "nearest_atoms": ["Al1 | -1.24 0.00 1.48 | 0.06 0.10 -0.10 | 0.02 0.01 | 2.58 2.58", "Zn1 | 1.24 0.00 -1.48 | -0.07 0.10 0.13 | 0.01 0.01 | 1.35 1.36", "O1 | -2.48 -1.24 2.19 | 0.04 0.02 -0.03 | 0.02 0.02 | -1.43 -1.40", "O2 | 0.09 1.07 0.63 | 0.02 0.13 -0.12 | 0.78 0.10 | -0.94 -1.39", "O3 | -2.00 1.33 2.63 | 0.01 0.02 -0.03 | 0.00 0.00 | -1.42 -1.43", "O4 | 0.10 -0.81 2.65 | 0.03 0.02 -0.02 | 0.01 0.00 | -1.41 -1.40", "O5 | 2.65 1.02 -2.40 | -0.02 0.00 0.03 | 0.00 0.00 | -1.31 -1.31", "O6 | -2.30 0.88 0.05 | -0.15 -0.02 -0.02 | 0.15 0.00 | -1.32 -1.40", "O7 | 2.42 -0.92 -0.15 | 0.04 0.01 0.01 | 0.02 0.01 | -1.29 -1.30", "O8 | 0.29 -1.32 -2.71 | 0.01 0.01 0.02 | 0.01 0.01 | -1.30 -1.30", "O9 | -0.53 -1.41 0.18 | 0.03 0.10 -0.03 | 0.81 0.77 | -0.87 -0.91", "O10 | -0.10 1.42 -2.33 | -0.03 0.02 -0.06 | 0.01 0.00 | -1.30 -1.31", "In1 | -1.17 2.53 -0.92 | 0.03 -0.07 0.08 | 0.00 0.00 | 1.95 1.96", "In2 | -3.98 0.02 -1.21 | -0.02 0.00 0.01 | 0.01 0.00 | 1.97 1.97", "In3 | 1.40 2.96 1.34 | -0.04 -0.11 -0.04 | 0.00 0.00 | 1.96 1.97", "O11 | 2.45 1.38 2.22 | 0.08 0.00 0.05 | 0.04 0.00 | -1.29 -1.30", "O12 | 2.60 4.15 2.73 | -0.01 -0.02 -0.01 | 0.00 0.00 | -1.31 -1.31"]}, "curves_in_HSE06": {"columns": "x | Q in u½Å | the cell's energy in eV above its own minimum, of Al_In–Zn_In(+1) | of Al_In–Zn_In(0). Brackets mark a point that the curve leaves out, as one charge's electrons are changing their state there or before it, and a dash one that wasn't obtained.", "points": ["-1.87 | -5.97 | 2.590 | –", "-1.36 | -4.34 | 1.392 | –", "-0.89 | -2.83 | 0.597 | –", "-0.43 | -1.38 | 0.144 | (1.625)", "0.00 | 0.00 | 0.000 | 0.880", "0.25 | 0.80 | 0.047 | 0.523", "0.50 | 1.59 | 0.183 | 0.244", "0.75 | 2.39 | 0.393 | 0.064", "1.00 | 3.19 | (0.553) | 0.000", "1.37 | 4.38 | (0.792) | 0.160", "1.72 | 5.47 | (1.280) | 0.621", "2.06 | 6.55 | – | 1.420", "2.40 | 7.64 | – | 2.622"]}, "host_crystal": {"primitive_cell_Å": ["5.0785 5.0785 5.0785", "5.0785 -5.0785 -5.0785", "-5.0785 5.0785 -5.0785"], "supercell_matrix": [[-1, 1, 0], [-1, -1, -2], [-1, -2, -1]], "nearest_image_Å": 14.4, "means_over_directions_in_r²SCAN": {"optical_permittivity": 4.31, "static_permittivity": 10.5, "mean_longitudinal_optical_phonon_meV": 70}, "masses_of_one_band_and_valley_in_HSE06": {"electron": {"density_of_states": 0.22, "harmonic_mean": 0.22}, "hole": {"density_of_states": 5.0, "harmonic_mean": 4.4}}}, "notes_on_the_results": {"notes_with_values_in_HSE06_unless_they_name_another_method": ["The search for starts, in HSE06 or r²SCAN, met a state well under its own lowest Al_In–Zn_In(+1), at this charge or another, in which the host had rearranged further or another defect had formed. That state wasn't taken as a start.", "The search for starts, in HSE06 or r²SCAN, met a state a little under its own lowest Al_In–Zn_In(0), at this charge or another, in which the host had rearranged further or another defect had formed. That state wasn't taken as a start.", "In HSE06 and DD-r²SCAN the carrier changes its orbital on the defect between the minima. The curves keep to one orbital, so barriers beyond that change are less sure.", "In HSE06 and DD-r²SCAN a second electron changes its orbital between the two states, so a real capture probably passes through an excited state.", "In r²SCAN an atom ended over 0.25 Å from its start, so the values are for another structure than HSE06's."]}, "run_times": ["HSE06 relaxation and search for lower electronic states in our DFT code, 3 runs (160 atoms): 33 to 40 s each on one H100.", "HSE06 in our DFT code: both charges' relaxations, the points of both curves, and the searches for lower electronic states (160 atoms): 281 s on one H100.", "HSE06 relaxation of the perfect supercell, and band edges in the primitive cell, in our DFT code (160 atoms): 18 s on one H200.", "HSE06 electron–phonon couplings with the band edges in our DFT code (160 atoms): 330 s on one H100.", "DD-r²SCAN in our DFT code: both charges' relaxations, the points of both curves, and the searches for lower electronic states (160 atoms): 476 s on one H100.", "DD-r²SCAN relaxation of the perfect supercell, and band edges in the primitive cell, in our DFT code (160 atoms): 17 s on one H100.", "HISS in our DFT code: both charges' relaxations, the points of both curves, and the searches for lower electronic states (160 atoms): 413 s on one H100.", "HISS relaxation of the perfect supercell, and band edges in the primitive cell, in our DFT code (160 atoms): 38 s on one H200.", "r²SCAN in our DFT code: both charges' relaxations, the points of both curves, and the searches for lower electronic states (160 atoms): 1,374 s on 32 vCPUs (Intel Xeon 6975P-C).", "r²SCAN relaxation of the perfect supercell, and band edges in the primitive cell, in our DFT code (160 atoms): 28 s on 32 vCPUs (AMD EPYC)."]}